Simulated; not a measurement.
{"formula": "CaTe2O5", "space_group": "P2_1/c", "property": "point defect", "of": {"defect": "Ni on Te's site", "site": ["Te", "4e", 0.3492, 0.143, 0.4901]}, "method": {"name": "DD-RSH-CAM supercell at one k-point, with the atoms held where r²SCAN left them after a search in PBEsol, and corrected for its size", "program": "VASP 6.6.1, with our DFT code for the band gap and the permittivities, and pydefect 0.10.1 for the correction", "known_error": "Only four levels of V to Ni in semiconductors were checked, which were 0.5 eV from measured ones on average and up to 1.2."}, "notes": ["Where Ni has a partly filled d or f shell, its levels are less sure, since its structures and spins come from semilocal functionals, and a hybrid too can misplace such a shell.", "Only the nearest neighbours are listed, so longer bonds may be left out.", "The remaining notes are on the crystal's structure and ground state.", "The gap in r²SCAN is typically 20 to 30% too narrow, by our tests."], "caution": "Some of these results are doubtful; see the notes after them.", "structure": {"cell": {"a": 9.469, "b": 5.735, "c": 11.093, "beta": 114.76}, "sites": [["Ca", "4e", 0.0221, 0.2012, 0.1396], ["Te", "4e", 0.2612, 0.6809, 0.2215], ["Te", "4e", 0.3492, 0.143, 0.4901], ["O", "4e", 0.1171, 0.6428, 0.5866], ["O", "4e", 0.1391, 0.511, 0.2855], ["O", "4e", 0.2043, 0.522, 0.8453], ["O", "4e", 0.2253, 0.0883, 0.5977], ["O", "4e", 0.4779, 0.6066, 0.0909]], "relaxed_in": "r²SCAN", "starting_structure": "a measured one from the Crystallography Open Database"}, "values": {"host_band_gap_eV": 6.19, "stable_charges": [1, -2, -4], "transition_levels": [{"charges": "+1/-2", "above_valence_band_eV": 2.36, "below_conduction_band_eV": 3.83}, {"charges": "-2/-4", "above_valence_band_eV": 5.19, "below_conduction_band_eV": 1.0}]}, "ground_state": {"method": "r²SCAN", "program": "our DFT code", "energy_above_hull_meV_per_atom": 0, "magnetic_order": "none"}, "notes_on_the_results": {"notes": ["Charges from +2 to −4 were calculated, in a supercell of 64 atoms whose images lie 11.1 Å apart. There, at one mean-value k-point, away from Γ, VASP relaxed 37 defect structures with PBEsol, and then, with r²SCAN, the best at each charge that the defect held. A relaxation stops, often at its first step in the second functional, once it is predicted to gain under 4 meV more in the first or 8 meV in the second, and that gain is counted. One that runs out of steps may have up to 50 meV left. The size correction (after Kumagai and Oba) uses a static permittivity of 8.5 to 19.4 by axis. Of two sites it is on the one that is lowest at a charge of −2, by 1.03 eV in PBEsol. Its other charges were started only there, and on another site its levels may differ.", "VASP then ran DD-RSH-CAM on seven of the defect's structures and on the perfect cell, with the atoms held. Those are the states that were stable in r²SCAN or might become so, with any other spin that lay lowest in PBEsol but that neither of the two could hold, and the hybrid hasn't tested any other charge. The valence-band top is the perfect cell's highest level, moved by r²SCAN's step from its k-point to the true top, and the gap of 6.2 eV is DD-RSH-CAM's by our DFT code. These values leave out spin–orbit coupling, which hardly changes the ground state's gap. DD-RSH-CAM's share of exact exchange falls from 100% at short range to 28% at long range, which is the inverse of the crystal's electronic permittivity, and is half way between at 0.4 Å.", "As the Fermi level rises through the gap, the defect's charge goes from +1 to −2, then −4. (+1/−2) lies 2.36 eV above the valence-band top and 3.83 eV below the conduction-band bottom. It takes more than one electron at once (negative U), and there the charge 0 lies 1.86 eV higher and −1 lies 0.74 eV higher. (−2/−4) lies 5.19 eV above the valence-band top and 1.00 eV below the conduction-band bottom. It takes more than one electron at once (negative U), and there the charge −3 lies 2.00 eV higher.", "Counting from the valence-band top, the study from r²SCAN's energies, in HSE06's gap of 4.7 eV, has (+2/+1) at 0.79 eV; (+1/−1) at 1.48 eV; (−1/−2) at 2.37 eV; (−2/−4) at 4.14 eV. That puts (+2/+1) 3.92 eV, (+1/−1) 3.24 eV, (−1/−2) 2.35 eV and (−2/−4) 0.57 eV below HSE06's conduction-band bottom.", "At a charge of −2, with two unpaired electrons and 93% of the atoms' spin on one Ni, it has 4 O at 1.91 to 2.03 Å, where Te had 4 O at 1.87 to 2.18 Å, and lies 0.5 Å off the site. At a charge of −4, with two unpaired electrons and 93% of the atoms' spin on one Ni, it has 4 O at 1.93 to 2.00 Å, where Te had 4 O at 1.87 to 2.18 Å, and lies 0.4 Å off the site. At a charge of +1, with three unpaired electrons and 77% of the atoms' spin on one Ni, it has 4 O at 1.81 to 2.00 Å, where Te had 4 O at 1.87 to 2.18 Å, and lies 0.8 Å off the site, and 2 O atoms have moved 0.9 to 1.1 Å off their sites.", "At a charge of +2, DD-RSH-CAM leaves a force of 3.1 eV/Å, net of any in the perfect cell, on an atom of a localised state that misses being stable by 0.11 eV, so that state might gain up to some tenths of an eV by relaxing.", "In r²SCAN another spin lay about as low at a charge of +1. The hybrid may not have been run with that spin, so such a charge may be more stable than it seems here.", "In the study in r²SCAN, the last electron at a charge of −4 is bound hardly more deeply, if at all, than one that traps itself in the perfect crystal, which gains 0.93 eV with its self-interaction avoided. So it may belong or pass to the host, and that charge may not be stable. In our tests on nine oxides of Zn, Cd or main-group metals, DD-RSH-CAM's gap was always wider than the measured one, by 0.7 eV on average. So this gap may be too wide, and levels may lie nearer one edge or both than is given."]}, "run_times": {"this_property": ["Our DFT code, r²SCAN DFPT permittivity and Born charges with their ground state (32 atoms, 16 k-points, further k-points of its own for the field's response): 33 s on 16 vCPUs (AMD EPYC).", "Our DFT code, RPA@r²SCAN dielectric matrix at one q-point with its ground state (32 atoms, 2 k-points, 2,282 empty bands, 100 eV screening cutoff): 6.0 min on 16 vCPUs (Intel Xeon).", "Our DFT code, DD-RSH-CAM single point (32 atoms, 12 k-points): 1.8 min on 16 vCPUs (Intel Xeon 6975P-C).", "Our DFT code, DD-RSH-CAM's screened stand-in single point with band energies (32 atoms, 12 k-points, bands at 1 k-point): 2.0 min on 16 vCPUs (AMD EPYC).", "Our DFT code, r²SCAN single point (32 atoms, 16 k-points): 23 s on 4 vCPUs (Intel Xeon 6975P-C).", "Our DFT code, HSE06 single point with band energies (32 atoms, 12 k-points, bands at 1 k-point): 3.1 min on 16 vCPUs (AMD EPYC).", "Our DFT code, r²SCAN single point with band energies (32 atoms, 45 k-points, bands at 4 k-points): 37 s on 16 vCPUs (Intel Xeon).", "Our DFT code, r²SCAN DFPT Γ-point phonons, permittivity and Born charges with their ground state (32 atoms, 16 k-points, further k-points of its own for the field's response): 2.4 min on 16 vCPUs (Intel Xeon).", "pydefect, finite-size charge corrections, 50 runs: 1 to 3 s each on 4 vCPUs, summing to 1.9 min.", "Its runs, timed or not, include those on the perfect crystal, and the semilocal search for the defect's structures."]}}